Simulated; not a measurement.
{"formula": "Ba2Mg2Bi2Sb", "space_group": "C2/m", "property": "relaxed structure and formation energy", "method": {"name": "r²SCAN+rVV10", "program": "dft"}, "notes": ["A learned potential took the relaxation's first steps, and DFT finished it. No distortion of lower symmetry was looked for, except any that an order of spins or orbitals brings, so the crystal may be unstable against one.", "The values with spin–orbit coupling rest on a further run, with no atom moved and the spins started along c. All the others leave it out.", "The hull is built from a list of measured and predicted phases of these elements, in the same method. Most of those were relaxed by a learned potential and then loosely by DFT, which in a few left the potential's cell as it was.", "Without spin–orbit coupling, which lowers free atoms of Tl, Pb, Bi and Po, the cohesive energy is too high.", "Our list of phases has no other structure of this formula, so none was compared.", "Its gap is called direct or indirect in the zone of the magnetic cell, which is twice as large as the crystal's primitive cell and folds its bands.", "Without spin–orbit coupling, the gap in r²SCAN+rVV10 of a compound of Pb, Bi or Po can be far wider than the real one, as it is in PbTe and Bi₂Te₃.", "r²SCAN+rVV10 can choose the wrong magnetic order, or give one to a crystal that really has none."], "values": {"formation_energy_eV_per_atom": -0.835, "energy_above_hull_meV_per_atom": 107, "cohesive_energy_eV_per_atom": 3.12, "band_gap_eV": 0.06, "gap_is_direct": false, "least_direct_gap_eV": 0.28, "density_g_per_cm3": 5.79, "volume_Å3_per_atom": 35.37, "magnetic_order": "antiferromagnetic", "kind_of_order_is_decided_in_this_method": true, "net_moment_μB_per_formula_unit": 0.0, "formation_energy_with_spin_orbit_eV_per_atom": -0.83, "band_gap_with_spin_orbit_eV": 0.0, "dimensions_of_bonding": 3, "is_polar": false, "nearest_neighbours_Å": {"Mg–Sb": 2.72, "Mg–Bi": 2.96, "Ba–Sb": 3.41}, "neighbours": {"Ba": "2 Sb at 3.41 Å, 5 Bi (2 at 3.64, 2 at 4.02 and 1 at 4.06 Å) and 4 Mg (1 at 4.08, 2 at 4.11 and 1 at 4.21 Å)", "Mg": "1 Sb at 2.72 Å, 3 Bi (2 at 2.96 and 1 at 3.01 Å), 2 Mg at 3.30 Å and 4 Ba (1 at 4.08, 2 at 4.11 and 1 at 4.21 Å)", "Bi": "3 Mg (2 at 2.96 and 1 at 3.01 Å), 5 Ba (2 at 3.64, 2 at 4.02 and 1 at 4.06 Å) and 1 Bi at 3.78 Å", "Sb": "2 Mg at 2.72 Å (180° apart) and 4 Ba at 3.41 Å"}, "lowest_mixture_of_other_formulas": [{"formula": "Ba2MgBi2", "space_group": "Ibam", "share_of_atoms": 0.357, "formation_energy_eV_per_atom": -1.025, "structure_is_by_analogy": true}, {"formula": "BaMg2Sb2", "space_group": "P-3m1", "share_of_atoms": 0.357, "formation_energy_eV_per_atom": -0.958, "structure_is_from": "the Materials Project"}, {"formula": "BaMgBi2", "space_group": "Imm2", "share_of_atoms": 0.286, "formation_energy_eV_per_atom": -0.819, "structure_is_from": "our own calculations"}], "energy_above_that_mixture_meV_per_atom": 107}, "structure": {"cell": {"a": 14.393, "b": 4.897, "c": 8.863, "beta": 127.56}, "sites": [["Ba", "4i", 0.4393, 0, 0.1956], ["Mg", "4i", 0.2137, 0, 0.3486], ["Bi", "4i", 0.1639, 0, 0.6327], ["Sb", "2a", 0, 0, 0]], "relaxed_in": "r²SCAN+rVV10", "before_relaxation": {"source": "a calculated one from the Alexandria database", "space_group": "C2/m", "cell": {"a": 14.376, "b": 4.965, "c": 9.063, "beta": 127.6}, "sites": [["Ba", "4i", 0.4418, 0, 0.1958], ["Mg", "4i", 0.2145, 0, 0.3518], ["Bi", "4i", 0.1602, 0, 0.6287], ["Sb", "2a", 0, 0, 0]]}}, "notes_on_the_results": {"notes": ["The formation energy is relative to bcc Ba, hcp Mg, rhombohedral Bi and rhombohedral Sb.", "With spin–orbit coupling it has no gap, as the valence and conduction bands overlap by at least 0.33 eV."], "on_the_method": {"known_error": "On compounds with a large volume per atom in our tests, it missed measured formation enthalpies by 0.06 eV per atom and volumes by 1.7% on average. Its competing phases and elements may have used any of our builds. Put on one zero, their energies agreed within 0.13 meV per atom in nine of ten, but about one magnetic run in fifty ended in another state."}}, "run_times": {"relaxation_and_ground_state": ["The learned potential PET-MAD, first guess at the structure, which DFT may not use (7 atoms): 16 s on 4 vCPUs (AMD EPYC).", "r²SCAN+rVV10 single point, 4 runs (7 atoms): from 16 s (135 k-points, light settings) to 22 s (45 k-points, spin-polarised) on 4 vCPUs (Intel Xeon), summing to 74 s.", "r²SCAN+rVV10 single point, 7 runs (spin-polarised, light settings): from 9 s (7 atoms, 135 k-points) to 28 s (14 atoms, 72 k-points) on 16 vCPUs, summing to 1.9 min.", "r²SCAN+rVV10 relaxation, 4 runs: from 11 s (7 atoms, 360 k-points, 4 steps) to 1.8 min (14 atoms, 180 k-points, spin-polarised, 4 steps) on 16 vCPUs, summing to 2.9 min.", "r²SCAN+rVV10 single point with band energies, 4 runs (14 atoms, spin-polarised): from 27 s (30 k-points, bands at 13 k-points) to 37 s (180 k-points, bands at 15 k-points) on 16 vCPUs, summing to 2.1 min.", "r²SCAN+rVV10+SOC single point with band energies (14 atoms, 30 k-points, bands at 13 k-points): 1.8 min on 16 vCPUs (Intel Xeon).", "Together these used 2.4 vCPU-hours."]}}